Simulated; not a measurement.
{"material": "amorphous SiO₂/largely crystalline HfO₂ with an oxide layer of Ce", "family": "dipole layers between amorphous silica and largely crystalline hafnia", "design": {"dopant": "Ce", "codopant": null, "share": 50}, "added_cations_1e14_per_cm2": {"Ce": 7.26}, "method": "Learned potentials made this structure. NEP89 quenched the two films, and PET-MAD relaxed them, and then, with every mass set to 25 u, melted the middle of the stack at 5000 K, held it at 3200 K for 4.5 ps, cooled it to 1400 K in 9 ps and then to 100 K, and relaxed it. r²SCAN at 500 eV (PAW, Γ point, dipole correction) then relaxed it for up to 12 steps, towards 0.12 eV/Å. Atoms tagged 0 stayed where the potentials put them, and those tagged 2 moved as one body. The undoped stacks' and crystalline oxides' values were calculated beforehand in the DFT code, with the same PAW files. A threshold shift is the vacuum step of a blank, which is the same stack with a layer of HfO₂, less this stack's.", "check_against_measurements": "This method missed its check: for six elements, differences between mean shifts were 0.32 V off, where 0.25 was allowed and predicting no change gives 0.44. That supports a large change's direction, and not its size. The other quantities are unchecked. No measured shift was compared for Ce.", "limits": "There is no silicon channel, gate metal or fixed charge, and the layer was put at the interface by hand. The potentials have no explicit long-range electrostatics. PET-MAD's energies favour large dipoles more than r²SCAN's do, so it probably exaggerates differences between layers. The slab's free faces can set its gap. The melt's height is fixed by an assumed volume for each oxide, which the added thickness mostly repeats.", "note": "This is one small glass. Its step scatters from glass to glass by 0.6 to 1.2 V, depending on the layer, so only the mean of many is a prediction. A state's shares are as the DFT code divides it among the atoms, and another division would give other shares.", "zero_of_the_shifts": "The blank only adds HfO₂ to HfO₂, which should shift nothing, yet its vacuum step lies 0.26 ± 0.05 V from that of the stack with no layer, for an unknown cause. So the zero of these shifts is unsure by about that much, and those from the blank were mostly more negative than the measured ones.", "threshold_shift_of_all_cells_V": {"mean": -0.481, "standard_error": 0.057, "cells": 124, "mean_from_the_stack_with_no_layer": -0.22}, "r2SCAN": {"vacuum_step_hafnia_less_silica_eV": -1.208, "slab_gap_eV": 1.602, "highest_filled_state_shares": {"Si": 0.0, "O": 0.84, "Hf": 0.02, "Ce": 0.15}, "lowest_empty_state_shares": {"Si": 0.0, "O": 0.04, "Hf": 0.0, "Ce": 0.96}, "threshold_shift_V": -0.576, "largest_force_left_eV_per_angstrom": 0.163, "dopants": {"Ce": {"effective_coordination_number": 5.97, "oxygen_bond_angstrom": 2.286, "share_of_its_oxygens_on_Si": 0.27, "share_of_its_oxygens_on_Hf": 0.81}}, "Si_O_Si_bridges": 42, "oxygens_on_one_Si": 12, "O_O_bonds": 0}, "structure_from_the_learned_potentials": {"cell_angstrom": [10.5, 10.5, 30.0], "elements": "Si Si Si O O Si O Si O O O O O Si O Si O Si O O O Si O O Si O O O O O Si Si Si O Si Si O Si O O O O Si O Si O O O O O Si Si O O O Si Si O O O Si O O Si O O O O O O O O O O Hf O Hf Hf Hf O O Hf O O O O O O Hf Hf O Hf Hf O O Hf Hf O O Hf Hf Hf O O O Hf O Hf O Hf Hf O O O O O Hf O O Hf O O O O O O O O O O Hf O O O O O Hf O O Hf O O O Hf O Ce O O O Ce Ce O O O Ce O Ce O O O O O O Ce Ce O O Ce", "tags": "011111111000010101011101111100100011001111100111110000000001000010010111211122221121122112212122121221212111221211121122111121211211222121222221111111111111111111111111", "positions_angstrom": [[6.223, 4.49, 6.75], [6.207, 4.328, 9.826], [8.432, 2.627, 10.853], [1.303, 0.083, 15.388], [9.258, 7.348, 13.341], [1.406, 5.735, 10.736], [1.099, 4.917, 9.391], [9.657, 7.355, 11.788], [0.03, 6.004, 11.538], [4.187, 0.811, 6.1], [7.568, 8.087, 6.201], [6.368, 3.982, 8.278], [7.666, 4.291, 6.002], [4.973, 5.985, 14.165], [9.73, 7.758, 7.683], [2.677, 0.627, 14.754], [4.166, 2.169, 8.294], [6.212, 9.281, 12.05], [9.373, 4.705, 7.937], [6.489, 5.502, 14.349], [2.791, 0.764, 13.108], [3.571, 0.1, 11.852], [4.89, 8.663, 6.555], [8.724, 5.98, 16.022], [9.833, 2.992, 13.535], [6.931, 5.718, 10.055], [8.499, 7.513, 10.674], [4.065, 3.366, 12.678], [3.679, 10.112, 8.393], [10.27, 10.38, 7.41], [7.474, 0.133, 9.541], [9.988, 9.17, 8.424], [6.169, 7.696, 7.01], [6.127, 0.39, 8.575], [6.992, 7.299, 10.079], [4.054, 4.672, 11.751], [9.416, 6.224, 5.653], [9.2, 7.764, 6.148], [9.622, 3.555, 10.291], [2.423, 4.904, 11.679], [4.02, 4.858, 14.894], [0.179, 8.611, 11.517], [1.471, 8.637, 10.522], [8.571, 9.499, 9.101], [10.389, 3.931, 8.949], [6.022, 7.922, 11.199], [8.4, 1.435, 9.759], [6.946, 3.267, 10.792], [2.111, 7.153, 10.411], [6.908, 10.317, 11.012], [9.216, 4.729, 6.306], [3.746, 9.859, 6.773], [6.428, 7.874, 8.634], [5.076, 3.48, 6.145], [2.205, 9.547, 6.233], [0.645, 10.102, 6.077], [0.906, 2.618, 6.407], [0.977, 9.071, 9.044], [0.717, 1.18, 5.605], [4.663, 4.472, 10.279], [3.995, 2.358, 6.674], [5.842, 6.102, 6.712], [2.51, 2.918, 6.282], [4.596, 0.791, 9.056], [4.249, 0.978, 10.633], [0.59, 2.769, 8.027], [10.373, 3.712, 5.731], [2.523, 9.659, 11.098], [10.183, 8.895, 5.382], [4.646, 5.948, 12.555], [6.828, 2.591, 16.464], [4.563, 7.354, 14.919], [9.732, 4.585, 22.796], [2.65, 8.316, 16.942], [10.322, 6.279, 14.898], [4.332, 5.714, 20.892], [0.983, 0.45, 23.089], [6.232, 8.358, 24.186], [2.728, 3.112, 24.188], [6.232, 9.832, 22.797], [8.156, 8.185, 20.831], [7.872, 10.186, 17.843], [6.231, 1.86, 22.603], [9.55, 8.634, 18.443], [5.702, 3.321, 19.568], [4.48, 1.815, 24.561], [0.982, 1.82, 24.561], [4.788, 6.69, 17.598], [4.969, 5.083, 18.945], [9.731, 3.114, 24.188], [2.733, 9.835, 22.803], [9.997, 7.633, 20.351], [6.228, 3.11, 24.188], [0.437, 3.193, 19.764], [0.982, 7.068, 24.562], [9.735, 8.363, 24.19], [0.735, 9.008, 17.078], [2.732, 1.862, 22.603], [4.191, 3.848, 17.468], [4.481, 0.448, 23.088], [4.479, 5.696, 23.082], [6.282, 1.687, 20.573], [6.235, 7.108, 22.599], [1.247, 0.23, 18.071], [7.977, 1.815, 24.559], [2.73, 6.909, 20.467], [8.129, 3.062, 20.359], [9.763, 1.758, 20.463], [7.982, 7.065, 24.555], [0.981, 5.701, 23.085], [6.194, 8.03, 20.565], [0.978, 4.262, 24.615], [4.028, 0.246, 18.168], [0.877, 0.529, 20.958], [0.916, 6.066, 20.95], [4.48, 4.256, 24.609], [2.531, 3.671, 13.923], [1.395, 3.707, 17.124], [9.738, 1.864, 22.605], [2.732, 8.36, 24.188], [6.682, 1.209, 18.647], [9.152, 1.333, 18.525], [1.561, 5.369, 14.57], [7.971, 0.575, 21.012], [7.98, 4.258, 24.611], [6.516, 6.32, 19.724], [9.734, 9.835, 22.801], [4.108, 8.455, 20.35], [0.013, 8.271, 15.302], [6.231, 4.582, 22.796], [0.543, 4.778, 18.622], [6.881, 4.871, 17.677], [4.483, 7.063, 24.555], [2.73, 7.112, 22.601], [9.742, 7.114, 22.602], [4.01, 10.492, 15.388], [7.98, 5.697, 23.084], [9.434, 10.381, 16.462], [2.728, 4.584, 22.8], [7.981, 0.446, 23.088], [4.484, 9.505, 24.613], [7.98, 9.507, 24.614], [0.984, 9.51, 24.618], [7.705, 3.097, 18.412], [9.37, 3.766, 17.497], [7.715, 4.189, 15.413], [6.572, 8.835, 18.724], [0.724, 6.406, 16.94], [9.42, 4.552, 13.873], [7.836, 6.855, 17.888], [0.303, 1.9, 16.849], [0.87, 2.899, 13.138], [6.351, 10.486, 16.488], [8.823, 2.335, 12.394], [4.813, 1.838, 17.012], [7.63, 8.41, 16.348], [2.72, 10.338, 19.872], [2.585, 5.608, 18.862], [7.125, 9.221, 13.358], [4.602, 0.64, 20.958], [9.487, 6.058, 19.23], [4.761, 9.761, 12.518], [9.452, 2.254, 14.936], [4.88, 8.847, 16.626], [8.715, 9.369, 14.688], [1.395, 8.413, 19.844], [2.781, 2.205, 15.277], [2.873, 5.98, 16.563]]}, "structure_after_r2SCAN": {"cell_angstrom": [10.5, 10.5, 30.0], "elements": "Si Si Si O O Si O Si O O O O O Si O Si O Si O O O Si O O Si O O O O O Si Si Si O Si Si O Si O O O O Si O Si O O O O O Si Si O O O Si Si O O O Si O O Si O O O O O O O O O O Hf O Hf Hf Hf O O Hf O O O O O O Hf Hf O Hf Hf O O Hf Hf O O Hf Hf Hf O O O Hf O Hf O Hf Hf O O O O O Hf O O Hf O O O O O O O O O O Hf O O O O O Hf O O Hf O O O Hf O Ce O O O Ce Ce O O O Ce O Ce O O O O O O Ce Ce O O Ce", "tags": "011111111000010101011101111100100011001111100111110000000001000010010111211122221121122112212122121221212111221211121122111121211211222121222221111111111111111111111111", "positions_angstrom": [[6.223, 4.49, 6.75], [6.182, 4.347, 9.815], [8.392, 2.617, 10.798], [0.872, 0.194, 15.033], [9.348, 7.203, 13.394], [1.391, 5.693, 10.723], [1.13, 4.874, 9.375], [9.656, 7.294, 11.807], [-0.016, 5.94, 11.469], [4.187, 0.811, 6.1], [7.568, 8.087, 6.201], [6.368, 3.982, 8.278], [7.666, 4.291, 6.002], [4.827, 5.768, 14.232], [9.73, 7.758, 7.683], [2.393, 0.508, 14.641], [4.166, 2.169, 8.294], [6.22, 9.279, 12.04], [9.373, 4.705, 7.937], [6.355, 5.413, 14.56], [2.706, 0.721, 13.026], [3.579, 0.059, 11.83], [4.89, 8.663, 6.555], [8.552, 5.669, 16.115], [9.667, 2.797, 13.543], [6.917, 5.728, 10.062], [8.434, 7.534, 10.778], [3.984, 3.198, 12.524], [3.679, 10.112, 8.393], [10.27, 10.38, 7.41], [7.469, 0.13, 9.525], [9.988, 9.17, 8.424], [6.169, 7.696, 7.01], [6.127, 0.39, 8.575], [6.954, 7.308, 10.098], [4.013, 4.578, 11.718], [9.416, 6.224, 5.653], [9.2, 7.764, 6.148], [9.605, 3.546, 10.284], [2.379, 4.862, 11.706], [3.921, 4.538, 14.831], [0.193, 8.536, 11.524], [1.478, 8.587, 10.511], [8.571, 9.499, 9.101], [10.389, 3.931, 8.949], [5.931, 7.941, 11.173], [8.369, 1.452, 9.687], [6.914, 3.278, 10.777], [2.099, 7.098, 10.379], [6.922, 10.31, 11.004], [9.216, 4.729, 6.306], [3.746, 9.859, 6.773], [6.428, 7.874, 8.634], [5.076, 3.48, 6.145], [2.205, 9.547, 6.233], [0.645, 10.102, 6.077], [0.906, 2.618, 6.407], [0.977, 9.071, 9.044], [0.717, 1.18, 5.605], [4.628, 4.495, 10.24], [3.995, 2.358, 6.674], [5.842, 6.102, 6.712], [2.51, 2.918, 6.282], [4.596, 0.791, 9.056], [4.235, 0.954, 10.624], [0.59, 2.769, 8.027], [10.373, 3.712, 5.731], [2.595, 9.539, 11.091], [10.183, 8.895, 5.382], [4.652, 5.776, 12.602], [6.567, 2.269, 16.476], [4.226, 7.061, 14.994], [9.357, 4.102, 22.81], [2.386, 7.876, 17.172], [10.202, 5.958, 15.027], [3.973, 5.302, 20.938], [0.608, -0.032, 23.103], [5.857, 7.876, 24.2], [2.353, 2.629, 24.202], [5.857, 9.35, 22.811], [7.774, 7.749, 20.92], [7.502, 9.822, 17.868], [5.857, 1.377, 22.618], [9.07, 8.235, 18.574], [5.348, 2.926, 19.597], [4.105, 1.333, 24.575], [0.607, 1.338, 24.575], [4.573, 6.296, 17.632], [4.679, 4.701, 19.034], [9.357, 2.631, 24.203], [2.358, 9.352, 22.817], [9.589, 7.15, 20.409], [5.854, 2.628, 24.202], [0.063, 2.797, 19.859], [0.607, 6.586, 24.576], [9.36, 7.88, 24.204], [0.425, 8.394, 17.527], [2.357, 1.38, 22.617], [3.933, 3.581, 17.421], [4.107, -0.034, 23.102], [4.105, 5.214, 23.096], [5.941, 1.279, 20.588], [5.86, 6.626, 22.613], [0.96, -0.269, 18.061], [7.603, 1.333, 24.574], [2.369, 6.468, 20.476], [7.754, 2.62, 20.408], [9.42, 1.324, 20.495], [7.608, 6.583, 24.569], [0.606, 5.219, 23.1], [5.837, 7.662, 20.633], [0.603, 3.78, 24.629], [3.679, -0.033, 18.208], [0.508, 0.037, 20.95], [0.556, 5.642, 20.959], [4.105, 3.774, 24.624], [2.444, 3.434, 13.796], [1.136, 3.154, 17.252], [9.363, 1.382, 22.619], [2.358, 7.878, 24.202], [6.336, 0.858, 18.643], [8.82, 0.943, 18.566], [1.428, 5.033, 14.642], [7.592, 0.125, 21.012], [7.605, 3.775, 24.625], [6.17, 5.956, 19.783], [9.359, 9.352, 22.816], [3.704, 8.043, 20.348], [-0.088, 7.923, 15.598], [5.856, 4.1, 22.81], [0.222, 4.34, 18.64], [6.616, 4.49, 17.74], [4.108, 6.581, 24.569], [2.356, 6.629, 22.616], [9.368, 6.632, 22.616], [3.516, 10.146, 15.415], [7.606, 5.214, 23.098], [9.149, 10.053, 16.563], [2.354, 4.102, 22.814], [7.607, -0.036, 23.102], [4.109, 9.023, 24.627], [7.606, 9.024, 24.628], [0.609, 9.028, 24.632], [7.408, 2.713, 18.445], [9.085, 3.366, 17.506], [7.537, 3.885, 15.45], [6.217, 8.482, 18.78], [0.511, 5.884, 17.034], [9.273, 4.355, 13.923], [7.422, 6.52, 17.874], [-0.026, 1.464, 16.807], [0.71, 2.685, 13.177], [5.928, 10.152, 16.53], [8.722, 2.228, 12.326], [4.527, 1.518, 16.943], [7.395, 8.166, 16.362], [2.413, 9.96, 19.872], [2.325, 5.15, 18.913], [7.182, 9.112, 13.304], [4.268, 0.18, 20.969], [9.114, 5.645, 19.22], [4.807, 9.831, 12.566], [9.153, 2.037, 14.891], [4.429, 8.541, 16.706], [8.697, 9.053, 14.76], [0.969, 7.896, 19.637], [2.748, 2.039, 15.206], [2.738, 5.489, 16.614]]}, "run_times": ["melt and quench of 2 cells with the learned potential PET-MAD, 64 runs (168 atoms): 2,114 to 5,692 s each on 4 vCPUs (AMD EPYC, Intel Xeon).", "r²SCAN relaxation, 128 runs (168 atoms): 595 to 18,327 s each on 16 vCPUs (AMD EPYC, Intel Xeon).", "HSE06 single point, 4 runs (168 atoms): 548 to 1,435 s each on 16 vCPUs (AMD EPYC, Intel Xeon)."]}